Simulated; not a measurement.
{"formula": "V12AuGa3", "space_group": "Pmmm", "property": "electric field gradients and quadrupole couplings", "method": {"name": "r²SCAN", "program": "dft", "known_error": "These runs use the DFT code's usual PAW data, as the ground state did."}, "notes": ["The gradients are for atoms at rest. Vzz is the tensor's principal value of largest size. A coupling is the size of eQVzz/h, for the isotope's tabulated quadrupole moment Q (Stone, IAEA, INDC(NDS)-0833, 2021). A site's number counts its element's sites in the structure's order.", "Spin–orbit coupling is left out, which can move the gradients at and beside Au. In our tests it moved some heavy elements' by next to nothing, and Bi's in Bi₂Se₃ by over half.", "The remaining notes are on the crystal's structure and ground state.", "r²SCAN can give a metal moments that are too large, or that the real one lacks, and can choose the wrong order."], "caution": "Some of these results are doubtful; see the notes after them.", "values": {"sites": {"V1": {"Vzz_1e21_V_per_m2": -1.6, "asymmetry": 0.35, "isotope": "51V", "quadrupole_coupling_size_MHz": 2.01, "highest_NQR_line_MHz": 0.425}, "V2": {"Vzz_1e21_V_per_m2": 1.27, "asymmetry": 0.97, "isotope": "51V", "quadrupole_coupling_size_MHz": 1.59, "highest_NQR_line_MHz": 0.306}, "V3": {"Vzz_1e21_V_per_m2": -1.33, "asymmetry": 0.36, "isotope": "51V", "quadrupole_coupling_size_MHz": 1.67, "highest_NQR_line_MHz": 0.353}, "V4": {"Vzz_1e21_V_per_m2": 0.71, "asymmetry": 0.87, "isotope": "51V", "quadrupole_coupling_size_MHz": 0.894, "highest_NQR_line_MHz": 0.176}, "V5": {"Vzz_1e21_V_per_m2": -1.15, "asymmetry": 0.89, "isotope": "51V", "quadrupole_coupling_size_MHz": 1.45, "highest_NQR_line_MHz": 0.285}, "Au": {"Vzz_1e21_V_per_m2": 4.56, "asymmetry": 0.85, "Vzz_axis": "at 40° to its shortest bond (to V)", "isotope": "197Au", "quadrupole_coupling_size_MHz": 60.4, "highest_NQR_line_MHz": 33.6}, "Ga1": {"Vzz_1e21_V_per_m2": 1.2, "asymmetry": 0.8, "isotope": "69Ga", "quadrupole_coupling_size_MHz": 4.96, "highest_NQR_line_MHz": 2.73}, "Ga2": {"Vzz_1e21_V_per_m2": -0.77, "asymmetry": 0.43, "isotope": "69Ga", "quadrupole_coupling_size_MHz": 3.2, "highest_NQR_line_MHz": 1.65}}}, "structure": {"cell": {"a": 4.821, "b": 4.816, "c": 9.654}, "sites": [["V", "2i", 0.248, 0, 0], ["V", "2j", 0.2502, 0, 0.5], ["V", "2r", 0, 0.5, 0.1248], ["V", "2r", 0, 0.5, 0.3733], ["V", "4v", 0.5, 0.2496, 0.2528], ["Au", "1f", 0.5, 0.5, 0], ["Ga", "1h", 0.5, 0.5, 0.5], ["Ga", "2q", 0, 0, 0.2505]], "relaxed_in": "r²SCAN", "starting_structure": "a calculated one from the Alexandria database"}, "ground_state": {"method": "r²SCAN", "program": "dft", "energy_above_hull_meV_per_atom": 20, "magnetic_order": "antiferromagnetic"}, "notes_on_the_results": {"notes": ["By Löwdin's projections in the DFT code, Au's d orbitals hold 9.41 electrons, and dxy + dx²−y² − (dxz + dyz)/2 − dz² is 0.00, with z along the axis of Vzz. These counts move charge from anions to cations, so they compare only between sites with like neighbours, and to about 0.03 electron. A positive imbalance makes Vzz more positive, but uneven p orbitals, which aren't counted, often outweigh it.", "The gradient at Au is less sure than the known error says. Those of linear gold(I) were 11 to 38% too small, and those of square-planar gold(III) up to 1.9 mm/s off, most of all where the measured one is near zero.", "At V1, V2, V3, V4, V5, Ga1 and Ga2, a coarser mesh of k-points may change the gradient by up to a quarter, or by 0.04 × 10²¹ V/m² where it is small.", "The gradients are those of the magnetic state, whose order, uneven filling of the orbitals or slight distortion can give a site a gradient or an asymmetry that the structure's symmetry forbids. Where it makes a site's atoms differ, the largest is given. Vzz runs from −1.15 to +1.09 at V5. An NQR line leaves out the hyperfine field of that order, which would split it.", "Where the asymmetry is near 1, Vzz's sign and axis say little.", "The remaining notes are on the crystal's structure and ground state.", "In its magnetic order, a distortion shifts atoms by up to 0.08 Å, which is averaged out in the structure that is given."]}, "run_times": {"this_property": ["r²SCAN single point with electric field gradients (16 atoms, 858 k-points, spin-polarised): 14 min on 16 vCPUs (Intel Xeon).", "r²SCAN single point with electric field gradients on a coarser k-mesh as a check (16 atoms, 384 k-points, spin-polarised): 3.9 min on 16 vCPUs (Intel Xeon).", "r²SCAN single point (16 atoms, 432 k-points, spin-polarised): 13 min on 16 vCPUs (Intel Xeon).", "Together these used 8.3 vCPU-hours."]}}